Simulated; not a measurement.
{"formula": "Ba3Ho4O9", "space_group": "R32", "property": "orbital make-up of the electronic states", "method": {"name": "r²SCAN, with Löwdin's projections of the states", "program": "our DFT code", "known_error": "In our tests on 61 crystals, our DFT code and VASP agreed within 0.05 eV on a centre and 1 point on a share nine times in ten, but another choice of orbitals often changes a share by 10 to 60% of itself, and typically moves a centre by 0.1 eV, or by 0.3 for an early metal's d and 0.7 for a metal's p."}, "notes": ["Our DFT code projects the states on free atoms' orbitals, made orthogonal by Löwdin's method, and our own script averages over energy, so counts and shares are approximate.", "A shell's centre is the mean energy of the middle 80% of its filled states, over all its element's atoms, and its marks are the means around their 10% and 90% points. Its count includes its share of the bonds, so a formally empty shell has one too.", "What a shell has below the lowest energy that is counted, as in the 2s bands of N, O and F, is left out, so its count can be short.", "Energies are from the valence-band top, and states are counted down to −12 eV, or −17 for Ba 5p. A shell may have gaps between its marks, so its centre is a mean and needn't be a level. Weight in a distant band can pull a mark far out, and the centre too.", "The shares of the highest filled and the lowest empty state are means over any states that are degenerate with them. Those within 0.3 eV can differ, since a flatter band nearby can outweigh that state.", "The rest of the states lies in shells that aren't named, such as most elements' outer s, or in no orbital, as between the atoms. At the lowest empty state it is so large that the named shells are a poor description. Most metals' empty p shells aren't projected on, so their neighbours' counts and shares take in part of that weight.", "The empty d shell of Ba is projected on for the shares, and not for the counts.", "The d shells of Ba and Ho are wide enough to take in part of the neighbours' states, so their weight in the filled states can be too high.", "These states are calculated without spin–orbit coupling, which would split Ba 5p.", "The remaining notes are on the crystal's structure and ground state.", "Ho is calculated as trivalent, with its 4f electrons held in the core, so their moment and levels are left out. Its PAW file is pslibrary's, regenerated with an added f projector that was set by agreement with VASP.", "The gap in r²SCAN is usually too narrow, but the 4f levels that are left out, above all Pr's and Tb's, can really lie inside a wide gap, and make the real one narrower still."], "caution": "The crystal's structure or ground state is in some doubt; see the notes after the results.", "values": {"filled_shells": {"Ba 5p": {"electrons_per_atom": 5.9, "centre_eV": -10.96, "lower_mark_eV": -11.3, "upper_mark_eV": -10.4}, "Ho 5d": {"electrons_per_atom": 1.3, "centre_eV": -1.9, "lower_mark_eV": -3.6, "upper_mark_eV": -0.9}, "O 2p": {"electrons_per_atom": 5.1, "centre_eV": -1.25, "lower_mark_eV": -2.4, "upper_mark_eV": -0.3}}, "shares_within_0.3_eV_of_the_valence_band_top_percent": {"O 2p": 94, "Ho 5d": 2, "Ba 5d": 1, "the rest": 3}, "shares_within_0.3_eV_of_the_conduction_band_bottom_percent": {"Ba 5d": 45, "Ho 5d": 20, "O 2p": 9, "the rest": 26}, "shares_of_the_highest_filled_state_percent": {"O 2p": 96, "Ho 5d": 1, "the rest": 3}, "shares_of_the_lowest_empty_state_percent": {"Ba 5d": 19, "Ho 5d": 9, "O 2p": 6, "the rest": 66}}, "structure": {"cell": {"a": 6.066, "c": 25.263}, "sites": [["Ba", "3a", 0, 0, 0], ["Ba", "6c", 0, 0, 0.4174], ["Ho", "6c", 0, 0, 0.1568], ["Ho", "6c", 0, 0, 0.2819], ["O", "9d", 0.4393, 0, 0], ["O", "18f", 0.0135, 0.5643, 0.4438]], "relaxed_in": "r²SCAN", "starting_structure": "a calculated one from the Materials Project"}, "ground_state": {"method": "r²SCAN", "program": "our DFT code", "energy_above_hull_meV_per_atom": 24, "magnetic_order_without_4f_moments": "none"}, "notes_on_the_results": {"notes": ["The highest energy at which Ba 5p holds most of the states is −10.66 eV, and the next band begins 7.70 eV above that.", "The remaining notes are on the crystal's structure and ground state.", "The crystal's relaxation began in space group R3 with 16 atoms in the primitive cell, and ended within 0.03 Å of the higher symmetry of space group R32.", "The crystal lies 24 meV per atom above another structure of this formula, one from our own calculations in space group R-3c."]}, "run_times": {"this_property": ["Our DFT code, r²SCAN single point with density of states, 2 runs (16 atoms, 5×5×5 k-mesh, 11×11×11 k-mesh for the density of states): 56 to 68 s each on 16 vCPUs (AMD EPYC).", "Of these, the runs added for the analysis of the shells (methods run: r²SCAN) used 18 vCPU-minutes.", "Of these, the runs added for the analysis of the band edges (methods run: r²SCAN) used 15 vCPU-minutes.", "A calculation may also rest on runs that weren't added for it."]}}